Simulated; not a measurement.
{"formula": "Ce3AgGeS7", "space_group": "P6_3", "property": "orbital make-up of the electronic states", "method": {"name": "r²SCAN, with Löwdin's projections of the states", "program": "our DFT code", "known_error": "In our tests on 61 crystals, our DFT code and VASP agreed within 0.05 eV on a centre and 1 point on a share nine times in ten, but another choice of orbitals often changes a share by 10 to 60% of itself, and typically moves a centre by 0.1 eV, or by 0.3 for an early metal's d and 0.7 for a metal's p."}, "notes": ["Our DFT code projects the states on free atoms' orbitals, made orthogonal by Löwdin's method, and our own script averages over energy, so counts and shares are approximate.", "A shell's centre is the mean energy of the middle 80% of its filled states, over all its element's atoms, and its marks are the means around their 10% and 90% points. Its count includes its share of the bonds, so a formally empty shell has one too.", "Energies are from the valence-band top, and states are counted down to −12 eV, or −17 for Ce 5d, Ge 4s, Ge 4p and S 3p. A shell may have gaps between its marks, so its centre is a mean and needn't be a level. Weight in a distant band can pull a mark far out, and the centre too.", "The shares of the highest filled and the lowest empty state are means over any states that are degenerate with them. Those within 0.3 eV can differ, since a flatter band nearby can outweigh that state.", "The rest of the states lies in shells that aren't named, such as most elements' outer s, or in no orbital, as between the atoms. Most metals' empty p shells aren't projected on, so their neighbours' counts and shares take in part of that weight.", "The d shell of Ce is wide enough to take in part of the neighbours' states, so its weight in the filled states can be too high.", "These states are calculated without spin–orbit coupling, which would split Ce 4f.", "The remaining notes are on the crystal's structure and ground state.", "r²SCAN leaves the 4f electron of trivalent Ce at the Fermi level, which can make an insulator a metal. A partly filled 4f shell has several states in r²SCAN, and a calculation can end in one that is up to 0.1 eV per atom above the lowest.", "r²SCAN can choose the wrong magnetic order, or give one to a crystal that really has none."], "caution": "The crystal's structure or ground state is in some doubt; see the notes after the results.", "values": {"filled_shells": {"Ag 4d": {"electrons_per_atom": 9.7, "centre_eV": -4.76, "lower_mark_eV": -5.6, "upper_mark_eV": -2.4}, "Ce 5d": {"electrons_per_atom": 1.7, "centre_eV": null, "lower_mark_eV": null, "upper_mark_eV": -2.0}, "Ce 4f": {"electrons_per_atom": 1.2, "centre_eV": -0.24, "lower_mark_eV": -2.3, "upper_mark_eV": 0.0}, "Ge 4s": {"electrons_per_atom": 1.2, "centre_eV": -10.91, "lower_mark_eV": -14.9, "upper_mark_eV": -7.4}, "Ge 4p": {"electrons_per_atom": 2.1, "centre_eV": null, "lower_mark_eV": null, "upper_mark_eV": -3.8}, "S 3p": {"electrons_per_atom": 4.6, "centre_eV": -3.19, "lower_mark_eV": -5.4, "upper_mark_eV": -1.7}}, "shares_within_0.3_eV_of_the_valence_band_top_percent": {"Ce 4f": 98, "S 3p": 1, "Ce 5d": 1}, "shares_within_0.3_eV_of_the_conduction_band_bottom_percent": {"Ce 4f": 94, "Ce 5d": 3, "S 3p": 1, "the rest": 1}, "shares_of_the_highest_filled_state_percent": {"Ce 4f": 97, "S 3p": 2}, "shares_of_the_lowest_empty_state_percent": {"Ce 4f": 80, "Ce 5d": 16, "S 3p": 1, "the rest": 2}, "other_spins_edge_below_the_valence_band_top_eV": 1.08, "other_spins_edge_above_the_conduction_band_bottom_eV": 0.36, "top_and_bottom_have_opposite_spins": false}, "structure": {"cell": {"a": 10.391, "c": 5.852}, "sites": [["Ag", "2a", 0, 0, 0], ["Ce", "6c", 0.1265, 0.3595, 0.4456], ["Ge", "2b", "1/3", "2/3", 0.8602], ["S", "2b", "1/3", "2/3", 0.2341], ["S", "6c", 0.0935, 0.2665, 0.9643], ["S", "6c", 0.1089, 0.587, 0.7086]], "relaxed_in": "r²SCAN", "starting_structure": "a calculated one from the Materials Project"}, "ground_state": {"method": "r²SCAN", "program": "our DFT code", "energy_above_hull_meV_per_atom": 0, "magnetic_order": "ferromagnetic", "kind_of_order_is_decided_in_this_method": false}, "notes_on_the_results": {"notes": ["Part of Ce 5d lies far down, among the s bands, which pull its lower mark down to −12.4 eV, and can pull its centre too, which comes out at −4.30 eV, so neither is given as a value.", "Part of Ge 4p lies far down, among the s bands, which pull its lower mark down to −13.3 eV, and can pull its centre too, which comes out at −7.34 eV, so neither is given as a value.", "The remaining notes are on the crystal's structure and ground state.", "The magnetic order is undecided, since the lowest states are too close to rank with confidence.", "Beside the open 4f shell of trivalent Ce, the gap in r²SCAN usually opens at the 4f levels, and one of this size was typically a third of HSE06's in our tests."]}, "run_times": {"this_property": ["Our DFT code, r²SCAN single point with density of states (24 atoms, 80 k-points, 490-point k-mesh for the density of states, spin-polarised): 10 min on 16 vCPUs (AMD EPYC)."]}}